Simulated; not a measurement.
{"step": "Al(CH3CH(CH2)CH3)3* → Al(CH3CH(CH2)CH3)2* + CH3CH(CH2)CH3*", "covered_by": "(Cp)*, 5 in the cell, or 3.0 a nm²", "abbreviations": {"CH3CH(CH2)CH3": "isobutyl, C4H9", "Cp": "cyclopentadienyl, C5H5"}, "face": "NiAl(110)", "about": "Part of a network of reactions for the thermal atomic layer deposition of NiAl on itself. The slab was cut from the crystal at rev-vdW-DF2's lattice (a = 2.881 Å), and is 6.2 Å thick, with its lowest 50% of atoms held and Al and Ni outermost. In rev-vdW-DF2 it had the lowest surface energy of 8 endings of 5 low-index faces that aren't polar, each in its smallest cell, at chemical potentials midway between those of the film's equilibria with its two neighbouring solids. In rev-vdW-DF2's tests of this slab with Cl, CO and an adatom, a finer k-mesh than the energies' moved an energy of adsorption by up to 0.02 eV (1.2%), a wider cell (where the site was the same) by 0.01 eV (1.1%), and more held layers by 0.04 eV (2.9%), where the percentages are of those energies' mean size.", "method": "Plane-wave PAW DFT in our DFT code. rev-vdW-DF2 made the structures and vibrations, from starts that learned potentials proposed, and r²SCAN+rVV10, optB88-vdW and RPBE are single points on those structures. optB88-vdW is close kin to rev-vdW-DF2, so their agreement shows little. RPBE has no dispersion, so it binds large fragments too weakly, to the slab and to each other. A star marks what is adsorbed. Energies are electronic, with no zero-point energy unless they say so. PET-MAD ran with D3 dispersion. The slab is Al56Ni56, with its lowest 56 atoms held, in a cell of 1.64 nm² by 27.5 Å, with a dipole correction. Its k-mesh is 2×2 shifted for structures and 3×3 for energies, which are extrapolated from a Gaussian smearing of 0.2 eV. Each energy had a search for lower electronic states. rev-vdW-DF2's also tested for a magnet, and the other methods have spin only where it found one. In a bond or a structure the slab's atoms are marked (s) and the layer's (l), and z is from the slab's highest atom under the layer alone. Atoms count as bonded within 1.22 times the sum of their covalent radii plus 0.1 Å, and hollows of different stacking aren't told apart. Wavenumbers are with the slab held still, so by the reduced mass the stretch of a bond to one of its atoms is too low, by up to about half where that atom is much the lighter. The layer is held still too, so the stretch of a heavy atom's bond to one of its light atoms can be several times too low. The layer's copies are spectators, and whatever the equation names is added to them. Every structure has that same count, which stay whole on the slab but are arranged anew, and its energy is taken against the layer alone, as its own search arranged it, which needn't be the lowest way. What is added can squeeze the spectators into the rest of a small cell, which can cost more than on a wide face at this coverage. Only a metal atom that is added, bare or in a complex, may bond to spectators, and not if one of its ligands is their like. Any other bond to one counts as another species, and so as another step. Whether such a layer would form, or last at a process's temperature, isn't tested here. Each reactant and product is at its lowest found, in a cell of its own with the whole layer. But Al(CH3CH(CH2)CH3)3* was sought by landing the free molecule, so a lower form may lie behind a barrier. A path may pass through such a form, and the values still count from the given one.", "the_layer_alone_in_rev-vdW-DF2": {"copies_by_their_bonds": {"C to 1 Al; C to 1 Al and 1 Ni (×2); C to 1 Ni (×2)": 1, "C to 1 Al; C to 1 Al and 1 Ni; C to 1 Ni (×3)": 1, "C to 1 Ni": 1, "C to 1 Al (×2); C to 1 Ni": 1, "C to 1 Al; C to 1 Ni": 1}}, "search": "The learned potential PET-MAD began 18 scans and 40 guesses with the bonds half made, tried tops in 96 further arrangements of the spectators, and refined the lowest. DFT tried 3 of its lowest paths, and a lower one may exist. Moves between sites, of the spectators too, are taken to be faster than the step.", "known_errors": ["Against 15 barriers of small molecules on Ru, Rh, Ir and NiAl, derived from measurements (three are those of functionals that match molecular beams, one of them RPBE), the mean absolute error was 0.41 eV (46% of the mean size) in rev-vdW-DF2, 0.50 (55%) in r²SCAN+rVV10, 0.35 (39%) in optB88-vdW and 0.16 (18%) in RPBE. On average rev-vdW-DF2 put the 7 from the gas 0.56 eV (77%) too low, the 5 splittings on the surface 0.29 eV (31%) too low and the 3 recombinations 0.28 eV (22%) too high. In rev-vdW-DF2, 29 differences between them of over 0.2 eV (0.87 on average) were 58% off, and 86% had the right sign. So rev-vdW-DF2 missed our pass mark (0.2 eV and 25%, with differences under 50% off and 85% right in sign). RPBE met it. Trends between faces are barely tested. No measured case had a halogen, a precursor or a large ligand, or was on Mo or a silicide.", "In all 26 whole reactions that were checked against tabulated enthalpies (of metal halides, carbonyls and RuO₄), all four methods put the way from the gaseous precursor to the film too far uphill, by a mean 1.6 to 1.9 eV a molecule (47% to 57% of the mean size). Their spread doesn't show this error, and how it's shared among the steps is unknown.", "That check is of clean faces. Among spectators only two values were checked, water's binding among O on Ru and CO's barrier to burning among O on Rh (with 0.44 of a layer, against the measured 0.5), and the mean absolute error was 0.18 eV (20% of the mean size) in rev-vdW-DF2, 0.33 (37%) in r²SCAN+rVV10, 0.18 (21%) in optB88-vdW and 0.27 (30%) in RPBE. These are too few for a pass.", "A lower arrangement may exist. A fragment that is no step's reactant has seldom had such a start.", "Of 161 random states and tops on covered faces, a search twice as long from another seed found one lower by over 0.1 eV for 29 (18%), by 1.12 eV at most, and only a higher one for 25. It found one for 1 of the 2 that had none.", "In 14 random cases with no spin in the narrower cells, VASP's r²SCAN+rVV10 gave the saddles' heights over their two ends within 0.008 eV of this program's on average (1.0% of their mean size), and 0.04 eV at worst."], "outcome": "The top is a saddle that was converged on DFT's forces, with a negative curvature along its mode. DFT relaxations from its two sides gave the structures before and after it. Those could stop at 0.05 eV/Å, so either may be a shelf and no true minimum.", "top_above_the_reactants_eV": {"covered": {"rev-vdW-DF2": 1.81, "r²SCAN+rVV10": 1.83, "optB88-vdW": 1.68, "RPBE": 3.02, "range": "1.34 eV, 64% of their mean size (0.15 eV without RPBE)"}, "clean": {"rev-vdW-DF2": 0.08, "r²SCAN+rVV10": 0.05, "optB88-vdW": 0.13, "RPBE": 0.24}}, "top_above_the_free_molecule_eV": {"covered": {"rev-vdW-DF2": 0.75, "r²SCAN+rVV10": 0.68, "optB88-vdW": 0.28, "RPBE": 3.49, "range": "3.21 eV, 247% of their mean size (0.47 eV without RPBE)", "signs": "agree"}, "clean": {"rev-vdW-DF2": -1.17, "r²SCAN+rVV10": -1.33, "optB88-vdW": -1.23, "RPBE": 0.86}}, "rise_of_the_top_from_the_clean_face_eV": {"rev-vdW-DF2": 1.91, "r²SCAN+rVV10": 2.01, "optB88-vdW": 1.52, "RPBE": 2.63, "range": "1.11 eV, 55% of their mean size (0.49 eV without RPBE)", "signs": "agree"}, "rates": {"about": "By transition-state theory, at kT/h over the highest in free energy of the top and the two sides, with no tunnelling, diffusion or count of equivalent paths. Where two fragments meet, a constant is per site, and is to be multiplied by both coverages. The adsorbate's atoms vibrate harmonically on a rigid slab, with imaginary modes and those under 50 cm⁻¹ raised to that, which understates the entropy of what is loosely bound. They leave out the layer's own vibrations and the entropy of its arrangements. The products apart have no energy here, so no rise to them is counted.", "°C": [200, 300, 400], "forward": {"rev-vdW-DF2_zero_point_change_to_the_top_eV": 0.02, "rev-vdW-DF2_prefactor_over_the_top_at_300_°C_per_s": "4.9e+10", "log10_rate_constant_per_s": {"rev-vdW-DF2": [-8.7, -5.4, -3.0], "r²SCAN+rVV10": [-9.0, -5.6, -3.2], "optB88-vdW": [-7.4, -4.2, -2.0], "RPBE": [-21.6, -16.0, -12.1], "range": [14.2, 11.8, 10.1], "range_without_RPBE": [1.6, 1.4, 1.2]}}, "from_the_gas": {"about": "Of an ideal gas that is trapped at every collision, and then either leaves or takes this step, on 15 sites a nm². It assumes a free way to where the path begins, which may be a ready hole in the layer, so the real chance may be orders of magnitude lower.", "collisions_per_site_and_s_at_10_Pa": [5700.0, 5200.0, 4800.0], "log10_chance_per_collision_if_the_way_in_is_free": {"rev-vdW-DF2": [-17.1, -15.5, -14.4], "r²SCAN+rVV10": [-16.4, -14.9, -13.8], "optB88-vdW": [-12.2, -11.4, -10.9], "RPBE": [-46.4, -39.7, -34.9], "range": [34.2, 28.3, 24.0], "range_without_RPBE": [4.9, 4.1, 3.5]}}}, "in_rev-vdW-DF2": {"apart": {"Al(CH3CH(CH2)CH3)3*": "it lies clear of the slab"}, "along_the_path": {"before": {"eV_against_the_top_on_the_structures_mesh": -0.38, "parting_Al1–C2_Å": 2.0, "bonded": "it lies clear of the slab"}, "top": {"eV_against_the_top_on_the_structures_mesh": 0.0, "parting_Al1–C2_Å": 2.1, "bonded": "Al to 2 Al and 1 Ni"}, "after": {"eV_against_the_top_on_the_structures_mesh": -0.49, "parting_Al1–C2_Å": 3.44, "bonded": "Al to 2 Al and 2 Ni; C to 1 Al"}}, "at_the_top": {"bonds_to_the_slab_Å": {"Al1–Ni(s)": [2.62], "Al1–Al(s)": [2.94, 3.11]}, "own_bonds_Å": {"Al1–C2": 2.1, "C2–C5": 1.54, "C5–C7": 1.54, "C5–C11": 1.52, "Al1–C15": 2.02, "C15–C18": 1.54, "C18–C20": 1.53, "C18–C24": 1.53, "Al1–C28": 2.03, "C28–C31": 1.56, "C31–C33": 1.53, "C31–C37": 1.53}, "bader_charge_e": -0.11, "bader_charges_e": {"Al1": 2.1, "C2": -0.7, "C5": 0.08, "C7": 0.02, "C11": 0.01, "C15": -0.62, "C18": 0.08, "C20": 0.02, "C24": 0.02, "C28": -0.62, "C31": 0.08, "C33": 0.03, "C37": 0.02}, "work_function_eV": {"the_layer_alone": 3.87, "with_it": 4.21}, "wavenumbers_cm-1": "17 50 57 63 84 89 95 100 108 119 127 140 147 159 168 179 195 242 244 253 266 277 288 309 328 341 346 359 367 385 408 415 434 500 546 581 593 615 670 797 804 809 891 895 914 921 924 926 932 938 956 987 999 1011 1027 1028 1053 1118 1134 1135 1143 1150 1175 1179 1186 1214 1288 1294 1304 1305 1314 1329 1339 1342 1343 1355 1360 1362 1370 1376 1379 1425 1428 1431 1434 1436 1441 1445 1448 1449 1452 1452 1461 2802 2807 2868 2882 2893 2913 2918 2920 2927 2929 2932 2935 2948 2969 2970 2975 2980 2985 2985 2992 2992 2993 2996 3000 3012 3016 3018", "to_the_nearest_spectators_Å": ["H29–H(l) 1.83", "H14–H(l) 1.94", "H40–H(l) 2.20"], "structure_Å": "Al1 0.00 0.00 2.22; C2 -0.34 -1.95 2.94; H3 0.65 -2.43 2.81; H4 -0.20 -1.35 3.87; C5 -1.34 -3.05 3.33; H6 -1.19 -3.88 2.61; C7 -1.03 -3.54 4.75; H8 -1.68 -4.39 5.05; H9 -1.23 -2.72 5.47; H10 0.02 -3.84 4.88; C11 -2.83 -2.70 3.27; H12 -3.11 -2.27 2.30; H13 -3.43 -3.61 3.44; H14 -3.09 -1.99 4.07; C15 -1.02 1.58 2.96; H16 -2.05 1.62 2.57; H17 -0.49 2.40 2.43; C18 -1.01 1.92 4.46; H19 0.03 1.83 4.82; C20 -1.87 0.95 5.29; H21 -2.94 1.06 5.04; H22 -1.59 -0.10 5.12; H23 -1.76 1.16 6.37; C24 -1.45 3.36 4.72; H25 -0.80 4.07 4.19; H26 -1.41 3.61 5.80; H27 -2.49 3.54 4.38; C28 1.85 0.31 3.02; H29 2.70 -0.18 2.52; H30 1.99 1.39 2.83; C31 1.95 0.01 4.54; H32 0.94 -0.09 4.98; C33 2.68 -1.31 4.81; H34 2.20 -2.15 4.28; H35 3.72 -1.26 4.47; H36 2.68 -1.55 5.89; C37 2.65 1.13 5.31; H38 3.67 1.28 4.94; H39 2.71 0.90 6.39; H40 2.12 2.09 5.21; Al(s) -0.48 -2.08 0.21; Al(s) 1.84 -0.48 -0.24; Ni(s) -0.47 0.34 -0.33; H(l) 3.99 -1.04 1.55; H(l) -3.45 -0.30 3.19; H(l) 2.45 3.72 3.77"}}, "notes": ["Al(CH3CH(CH2)CH3)3* is bound differently on the clean face (Al to 2 Al and 2 Ni; C to 1 Al), so the two faces' values are of unlike states.", "In RPBE the reactant lies above the free molecule at this structure, so barriers and rates from that state mean little there."], "doubts": ["Some of these results are doubtful; see the notes after them."], "notes_on_the_results": {"doubts": ["On PET-MAD 7 of 56 starts of Al(CH3CH(CH2)CH3)3* broke up, so it may split where it reaches the slab, as most of those starts put it in a ready hole in the layer. Its state is only the lowest that stayed whole.", "In rev-vdW-DF2 3 of 5 starts of Al(CH3CH(CH2)CH3)3* on the clean face didn't stay as they were. The lowest of those became Al(CH3CH(CH2)CH3)2* + CH3CH(CH2)CH3*, 0.05 eV below the given state, which may be short-lived.", "On a rigid slab the saddle has no imaginary mode, so its lowest one is left out of the rates."]}, "run_times": ["a search for a fragment's layers with the learned potential PET-MAD (212 atoms): 7,617 s on 16 vCPUs (AMD EPYC).", "anneals by molecular dynamics, and relaxations with a learned potential, and not DFT (162 atoms): 103 s on one shared H100.", "relaxations with a learned potential, and not DFT (162 atoms): 2 s on one shared H100.", "rev-vdW-DF2 relaxation of a slab in our DFT code, 4 runs (162 atoms): 268 to 439 s each on 16 vCPUs (AMD EPYC).", "rev-vdW-DF2 single point on a slab in our DFT code, with a search for lower electronic states, 3 runs (162 atoms): 44 to 792 s each on 16 vCPUs (AMD EPYC).", "a search for a fragment's poses with the learned potential PET-MAD (152 atoms): 2,747 s on 16 vCPUs (AMD EPYC).", "a search for a step's saddles with the learned potential PET-MAD, 2 runs (152 to 202 atoms): 1,728 to 5,915 s each on 16 vCPUs (AMD EPYC).", "a search for a fragment's poses among spectators with the learned potential PET-MAD (202 atoms): 3,104 s on 16 vCPUs (AMD EPYC).", "rev-vdW-DF2 search for a saddle and its ends in our DFT code, with the learned potential PET-MAD choosing the steps (202 atoms): 11,986 s on 16 vCPUs (Intel Xeon).", "r²SCAN+rVV10 single point on a slab in our DFT code, with a search for lower electronic states (162 atoms): 348 s on 16 vCPUs (AMD EPYC).", "optB88-vdW single point on a slab in our DFT code, with a search for lower electronic states (162 atoms): 120 s on 16 vCPUs (AMD EPYC).", "RPBE single point on a slab in our DFT code, with a search for lower electronic states (162 atoms): 85 s on 16 vCPUs (AMD EPYC).", "rev-vdW-DF2 single point on a slab in our DFT code, with a search for lower electronic states (202 atoms): 303 s on 32 vCPUs (AMD EPYC).", "r²SCAN+rVV10 single point on a slab in our DFT code, with a search for lower electronic states (202 atoms): 361 s on 32 vCPUs (Intel Xeon).", "optB88-vdW single point on a slab in our DFT code, with a search for lower electronic states (202 atoms): 121 s on 32 vCPUs (Intel Xeon).", "RPBE single point on a slab in our DFT code, with a search for lower electronic states (202 atoms): 318 s on 32 vCPUs (Intel Xeon).", "rev-vdW-DF2 force constants of an adsorbate by finite differences in our DFT code, 7 runs (202 atoms): 870 to 4,969 s each on 16 vCPUs (AMD EPYC, Intel Xeon)."]}